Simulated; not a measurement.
{"formula": "MgV2O6", "space_group": "Pbcn", "property": "point defect", "of": {"defect": "V on Mg's site"}, "method": {"name": "DD-RSH-CAM supercell at one k-point, with the atoms held where r²SCAN left them after a search in PBEsol, and corrected for its size", "program": "VASP 6.6.1, with our DFT code for the band gap and the permittivities, and pydefect 0.10.1 for the correction", "known_error": "This sort of defect wasn't checked systematically, but donors' levels deeper than 0.1 eV were 0.4 eV from measured ones on average, and anion vacancies' 0.2 eV."}, "notes": ["Charges from +3 to −3 were calculated, in a supercell of 144 atoms whose images lie 11.1 Å apart. There, at one mean-value k-point, away from Γ, VASP relaxed 34 defect structures with PBEsol, and then, with r²SCAN, the best at each charge that the defect held. A relaxation stops, often at its first step in the second functional, once it is predicted to gain under 4 meV more in the first or 8 meV in the second, and that gain is counted. One that runs out of steps may have up to 50 meV left. The size correction (after Kumagai and Oba) uses a static permittivity of 17 to 29 by axis.", "VASP then ran DD-RSH-CAM on six of the defect's structures and on the perfect cell, with the atoms held. Those are the states that were stable in r²SCAN or might become so, and the hybrid hasn't tested any other charge. The valence-band top is the perfect cell's highest level, moved by r²SCAN's step from its k-point to the true top, and the gap of 4.5 eV is DD-RSH-CAM's by our DFT code. DD-RSH-CAM's share of exact exchange falls from 100% at short range to 18% at long range, which is the inverse of the crystal's electronic permittivity, and is half way between at 0.3 Å. Where a band edge is made of d levels whose shell isn't full, DD-RSH-CAM's gap can be far too wide: by 1 to 3 eV in the monoxides from MnO to NiO (Liu et al., 2020, J. Phys.: Condens. Matter 32, 015502). In our tests it is 0.7 eV too wide in TiO₂, whose shell is empty, and in LiCoO₂, whose cobalt has no moment, it is 6.5 eV where HSE06 gives 4.2.", "Where V has a partly filled d or f shell, its levels are less sure, since its structures and spins are r²SCAN's, and a hybrid too can misplace such a shell.", "Only the nearest neighbours are listed, so longer bonds may be left out.", "The remaining notes are on the crystal's structure and ground state.", "A real form can lie above another if it is made at high pressure or temperature. DFT can also misrank two forms, as r²SCAN puts rutile above anatase, and hcp Co above bcc.", "In our tests on thirteen oxides of pentavalent V, the gap in r²SCAN was from 13% narrower than the measured one to 30% wider, and more often wider."], "caution": "Some of these results are doubtful; see the notes after them.", "values": {"host_band_gap_eV": 4.48, "stable_charges": [3, 2, 1, -1, -2], "transition_levels": [{"charges": "+3/+2", "above_valence_band_eV": 1.39, "below_conduction_band_eV": 3.09}, {"charges": "+2/+1", "above_valence_band_eV": 2.04, "below_conduction_band_eV": 2.44}, {"charges": "+1/-1", "above_valence_band_eV": 2.18, "below_conduction_band_eV": 2.3}, {"charges": "-1/-2", "above_valence_band_eV": 3.06, "below_conduction_band_eV": 1.43}]}, "structure": {"cell": {"a": 13.548, "b": 5.57, "c": 4.8}, "sites": [["Mg", "4c", 0, 0.1825, 0.25], ["V", "8d", 0.1624, 0.3154, 0.7452], ["O", "8d", 0.0837, 0.1219, 0.6022], ["O", "8d", 0.0986, 0.401, 0.0476], ["O", "8d", 0.2464, 0.3617, 0.4021]], "relaxed_in": "r²SCAN", "starting_structure": "a calculated one from the Materials Project"}, "ground_state": {"method": "r²SCAN", "program": "our DFT code", "energy_above_hull_meV_per_atom": 21, "magnetic_order": "none"}, "notes_on_the_results": {"notes": ["As the Fermi level rises through the gap, the defect's charge goes from +3 to +2, then +1, then −1, then −2. (+3/+2) lies 1.39 eV above the valence-band top and 3.09 eV below the conduction-band bottom. (+2/+1) lies 2.04 eV above the valence-band top and 2.44 eV below the conduction-band bottom. (+1/−1) lies 2.18 eV above the valence-band top and 2.30 eV below the conduction-band bottom. It takes more than one electron at once (negative U), and there the charge 0 lies 0.40 eV higher. (−1/−2) lies 3.06 eV above the valence-band top and 1.43 eV below the conduction-band bottom.", "Counting from the valence-band top, the study from r²SCAN's energies, in HSE06's gap of 3.6 eV, has (+3/+2) at 1.94 eV; (+2/+1) at 2.21 eV; (+1/0) at 2.55 eV; (0/−1) at 2.81 eV; (−1/−2) at 3.06 eV. That puts (+3/+2) 1.62 eV, (+2/+1) 1.35 eV, (+1/0) 1.01 eV, (0/−1) 0.75 eV and (−1/−2) 0.50 eV below HSE06's conduction-band bottom.", "At a charge of +3, it has 6 O at 1.73 to 2.12 Å, where Mg had 6 O at 2.05 to 2.16 Å. At a charge of +2, with one unpaired electron and 77% of the atoms' spin on one V, it has 6 O at 1.74 to 2.13 Å, where Mg had 6 O at 2.05 to 2.16 Å. At a charge of +1, with two unpaired electrons and 76% of the atoms' spin on one V, it has 6 O at 1.89 to 2.07 Å, where Mg had 6 O at 2.05 to 2.16 Å. At a charge of −1, with four unpaired electrons and 82% of the atoms' spin on three V, it has 6 O at 1.89 to 2.08 Å, where Mg had 6 O at 2.05 to 2.16 Å. At a charge of −2, with five unpaired electrons and 80% of the atoms' spin on four V, it has 6 O at 1.94 to 2.05 Å, where Mg had 6 O at 2.05 to 2.16 Å.", "At a charge of 0, DD-RSH-CAM leaves a force of 4.1 eV/Å, net of any in the perfect cell, on an atom of a localised state that misses being stable by 0.40 eV, so that state might gain up to some tenths of an eV by relaxing.", "In the study in r²SCAN, the last electron at a charge of −2 is bound hardly more deeply, if at all, than one that traps itself in the perfect crystal, which gains 0.48 eV with its self-interaction avoided. So it may belong or pass to the host, and that charge may not be stable.", "The remaining notes are on the crystal's structure and ground state.", "The crystal lies 21 meV per atom above another structure of this formula, one built by analogy with a form of NiV₂O₆, in space group C2/c.", "Another structure of this formula, a measured one (COD 1522587) in space group C2/m, lies 8 meV per atom below the crystal."]}, "run_times": {"this_property": ["Our DFT code, r²SCAN DFPT permittivity and Born charges with their ground state (36 atoms, 40 k-points, further k-points of its own for the field's response): 96 s on 16 vCPUs (Intel Xeon).", "Our DFT code, RPA@r²SCAN dielectric matrix at one q-point with its ground state (36 atoms, 4 k-points, 1,511 empty bands, 150 eV screening cutoff): 84 s on 16 vCPUs (AMD EPYC).", "Our DFT code, DD-RSH-CAM single point (36 atoms, 24 k-points): 3.1 min on 16 vCPUs (AMD EPYC).", "Our DFT code, DD-RSH-CAM's screened stand-in single point with band energies (36 atoms, 24 k-points, bands at 2 k-points): 2.9 min on 16 vCPUs (AMD EPYC).", "Our DFT code, r²SCAN single point (36 atoms, 24 k-points): 20 s on 4 vCPUs (AMD EPYC).", "Our DFT code, HSE06 single point with band energies (36 atoms, 24 k-points, bands at 2 k-points): 2.7 min on 16 vCPUs (AMD EPYC).", "Our DFT code, r²SCAN single point with band energies (36 atoms, 64 k-points, bands at 4 k-points): 12 s on 16 vCPUs (AMD EPYC).", "Our DFT code, r²SCAN DFPT Γ-point phonons, permittivity and Born charges with their ground state (36 atoms, 40 k-points, further k-points of its own for the field's response): 2.1 min on 16 vCPUs (AMD EPYC).", "pydefect, finite-size charge corrections, 42 runs: 2 to 5 s each on 4 vCPUs, summing to 1.9 min.", "Its runs, timed or not, include those on the perfect crystal, and the semilocal search for the defect's structures."]}}